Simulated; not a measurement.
{"formula": "SrGa2PaI8", "space_group": "P2/m", "property": "electric field gradients and quadrupole couplings", "method": {"name": "r²SCAN+rVV10", "program": "dft", "known_error": "In our tests on 74 crystals, none a known magnet or with a U, 83 quadrupole couplings lay typically 10% from the measured ones, but small ones can be far off, and in four salts with nearly degenerate d orbitals Fe's Mössbauer splittings were mostly 1.6 to 3 times too large."}, "notes": ["The gradients are for atoms at rest. Vzz is the tensor's principal value of largest size. A coupling is the size of eQVzz/h, for the isotope's tabulated quadrupole moment Q (Stone, IAEA, INDC(NDS)-0833, 2021). A site's number counts its element's sites in the structure's order.", "Spin–orbit coupling is left out, which can move the gradients at and beside Pa and I. In our tests it moved some heavy elements' by next to nothing, and Bi's in Bi₂Se₃ by over half.", "The gradients are those of the magnetic state, whose order, uneven filling of the orbitals or slight distortion can give a site a gradient or an asymmetry that the structure's symmetry forbids. Where it makes a site's atoms differ, the largest is given. An NQR line leaves out the hyperfine field of that order, which would split it.", "The remaining notes are on the crystal's structure and ground state.", "Few compounds of Pa have been made, so a missing competing phase is likelier than usual.", "A partly filled 5f shell has several states in r²SCAN, and a calculation can end in one that is up to 0.1 eV per atom above the lowest, with another gap and another ranking of the magnetic orders.", "r²SCAN puts the filled 5f levels of protactinium too high and the empty ones too low, so the real gap may be much wider than r²SCAN's, as it was by 1.5 to 2 eV in our tests of three dioxides.", "With spin–orbit coupling a gap in r²SCAN+rVV10 is usually too narrow, so it needn't be nearer the real one than the gap without.", "r²SCAN+rVV10 can choose the wrong magnetic order, or give one to a crystal that really has none."], "caution": "Some of these results are doubtful; see the notes after them.", "values": {"sites": {"Sr": {"Vzz_1e21_V_per_m2": 2.34, "asymmetry": 0.98, "isotope": "87Sr", "quadrupole_coupling_size_MHz": 17.3, "highest_NQR_line_MHz": 2.64}, "Ga": {"Vzz_1e21_V_per_m2": 3.2, "asymmetry": 0.25, "isotope": "69Ga", "quadrupole_coupling_size_MHz": 13.2, "highest_NQR_line_MHz": 6.68}, "Pa": {"Vzz_1e21_V_per_m2": null}, "I1": {"Vzz_1e21_V_per_m2": -17.5, "asymmetry": 0.49, "Vzz_axis": "at 84° to its shortest bond (to Ga)", "isotope": "127I", "quadrupole_coupling_size_MHz": 291, "highest_NQR_line_MHz": 83.7}, "I2": {"Vzz_1e21_V_per_m2": 12.9, "asymmetry": 0.81, "Vzz_axis": "towards a neighbouring Pa", "isotope": "127I", "quadrupole_coupling_size_MHz": 214, "highest_NQR_line_MHz": 58.4}, "I3": {"Vzz_1e21_V_per_m2": -17.6, "asymmetry": 0.69, "Vzz_axis": "at 84° to its shortest bond (to Pa)", "isotope": "127I", "quadrupole_coupling_size_MHz": 292, "highest_NQR_line_MHz": 81.3}}}, "structure": {"cell": {"a": 7.214, "b": 9.284, "c": 7.724, "beta": 91.23}, "sites": [["Sr", "1a", 0, 0, 0], ["Ga", "2l", 0.5, 0.2387, 0.5], ["Pa", "1b", 0, 0.5, 0], ["I", "2m", 0.2536, 0, 0.3495], ["I", "2n", 0.2265, 0.5, 0.3282], ["I", "4o", 0.2521, 0.2666, 0.8517]], "relaxed_in": "r²SCAN+rVV10", "starting_structure": "a calculated one from the Alexandria database"}, "ground_state": {"method": "r²SCAN+rVV10", "program": "dft", "energy_above_hull_meV_per_atom": 74, "magnetic_order": "ferromagnetic", "kind_of_order_is_decided_in_this_method": false}, "notes_on_the_results": {"notes": ["In 10²¹ V/m², Vzz comes out as −14.2 (asymmetry 0.00) at Pa. That isn't given as a value, since the f shell may be partly filled, and this calculation can't be relied on for which of its orbitals are filled.", "By Löwdin's projections, I1's p orbital along the axis of Vzz holds 1.88 electrons, and the two across it 1.71 each on average; I2's p orbital along the axis of Vzz holds 1.62 electrons, and the two across it 1.77 each on average; I3's p orbital along the axis of Vzz holds 1.82 electrons, and the two across it 1.69 each on average. These counts move charge from anions to cations, so they compare only between sites with like neighbours, and to about 0.03 electron. In our tests an imbalance of under 0.2 electron followed the gradient poorly.", "Where the asymmetry is near 1, Vzz's sign and axis say little.", "The remaining notes are on the crystal's structure and ground state.", "The ground state's moments on protactinium are the spins alone, without the orbital moments that spin–orbit coupling brings. The real moments on protactinium, and their order, may be quite different, or they may vanish.", "The magnetic order is undecided, since the lowest states are too close to rank with confidence. The spins lie 7.2 Å or more apart and hardly couple, so they would be paramagnetic at all but the lowest temperatures.", "The gap depends on the order: in r²SCAN+rVV10 and on the same k-points, another state, with opposed spins and no net moment, has a gap that is 0.07 eV wider."]}, "run_times": {"this_property": ["r²SCAN+rVV10 single point with electric field gradients (12 atoms, 90 k-points, spin-polarised): 70 s on 16 vCPUs (Intel Xeon).", "r²SCAN+rVV10 single point (12 atoms, 90 k-points, spin-polarised): 93 s on 16 vCPUs (Intel Xeon).", "Together these used 43 vCPU-minutes."]}}